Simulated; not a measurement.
{"formula": "TlPrTe2", "space_group": "R-3m", "property": "surface energy and band edges", "of": {"face": "(0 0 0 1)", "termination": "half a plane of Tl, with Te at 2.22 Å beneath it as cut"}, "method": {"name": "r²SCAN+rVV10 on a slab, with HSE06 for the band edges that are marked so", "program": "our DFT code", "known_error": "In our tests on ten faces, ionisation energies were on average 0.4 eV off in HSE06 and 0.8 in r²SCAN, and up to 1.1 and 1.7 too low (MgO), and seven faces' affinities 0.3 and 0.4 eV off on average, and up to 0.9 and 1.2; the surface energy is untested."}, "notes": ["The cut leaves half of one plane on each side, and a face that ends in a whole plane can have very different values.", "The cut breaks 16.7 Tl–Te (3.44 Å) bonds per nm², for the two new faces together.", "The band edges leave out the 4f levels of Pr, which may really lie in the gap and set the ionisation energy or the affinity.", "The slab is bare and stoichiometric. A learned potential (PET-OMat) chose its cut and starting positions, from which r²SCAN+rVV10 relaxed it, with its middle held. A reconstruction may have been missed.", "The remaining notes are on the crystal's structure and ground state.", "Pr is calculated as trivalent, with its 4f electrons held in the core, so their moment and levels are left out. Its PAW file is pslibrary's, regenerated with an added f projector that was set by agreement with VASP.", "Without spin–orbit coupling, a narrow gap in r²SCAN+rVV10 of a compound of Sb, Te, Hg or Tl can be too wide as well as too narrow.", "With spin–orbit coupling a gap in r²SCAN+rVV10 is usually too narrow, so it needn't be nearer the real one than the gap without.", "The ground state's values with spin–orbit coupling are our DFT code's without it, plus the changes that VASP finds in r²SCAN, since our DFT code can't add it with our PAW files that hold 4f electrons in the core."], "caution": "The crystal's structure or ground state is in some doubt; see the notes after the results.", "structure": {"cell": {"a": 4.561, "c": 24.214}, "sites": [["Tl", "3a", 0, 0, 0], ["Pr", "3b", 0, 0, 0.5], ["Te", "6c", 0, 0, 0.2418]], "relaxed_in": "r²SCAN+rVV10", "starting_structure": "a calculated one from the Materials Project", "slab": {"atoms": 24, "thickness_A": 24.2, "surface_cell": {"a": 4.56, "b": 7.9, "gamma": 90.0}}}, "values": {"surface_energy_J_per_m2": 0.31, "ionisation_energy_eV": 3.66, "electron_affinity_eV": 2.93, "ionisation_energy_hse06_eV": 3.66, "electron_affinity_hse06_eV": 2.71, "gap_at_face_eV": 0.72, "tensile_surface_stress_averaged_over_directions_N_per_m": 0.2, "outer_atoms_move_out_from_slab_middle_A": {"Tl": -0.38}}, "ground_state": {"method": "r²SCAN+rVV10", "program": "our DFT code", "energy_above_hull_meV_per_atom": 0, "magnetic_order_without_4f_moments": "none"}, "notes_on_the_results": {"notes": ["The values leave out spin–orbit coupling, which takes the crystal's gap from 0.72 to 0.62 eV, and can move both band edges.", "The remaining notes are on the crystal's structure and ground state.", "The ground state's band edges weren't searched for again with spin–orbit coupling, so its gap with that may be too wide."]}, "run_times": {"this_property": ["The learned potential PET-OMat, first guess at the structure, which DFT may not use (4 atoms): 7 s on 4 vCPUs (AMD EPYC).", "The learned potential PET-OMat, screening and relaxations of candidate slabs, 3 runs (at most 128 atoms): from 21 s (1 face) to 1.8 min (13 faces) on 16 vCPUs, summing to 2.7 min.", "Our DFT code, r²SCAN+rVV10 relaxation in a fixed cell (16 atoms, 15 k-points, cell with vacuum, 4 steps): 36 s on 4 vCPUs (Intel Xeon 6975P-C).", "Our DFT code, r²SCAN+rVV10 relaxation in a fixed cell (24 atoms, 15 k-points, cell with vacuum, 4 steps): 5 s on one H100 GPU.", "Our DFT code, r²SCAN+rVV10 relaxation in a fixed cell (20 atoms, 15 k-points, cell with vacuum, 6 steps): 14 s on 16 vCPUs (AMD EPYC).", "Our DFT code, r²SCAN+rVV10 single point, 3 runs (cell with vacuum): from 10 s (16 atoms, 28 k-points) to 30 s (24 atoms, 28 k-points) on 16 vCPUs, summing to 56 s.", "Our DFT code, r²SCAN+rVV10 single point, 2 runs: 15 s (4 atoms, 231 k-points) and 34 s (8 atoms, 140 k-points) on 4 vCPUs (Intel Xeon).", "Our DFT code, r²SCAN+rVV10 single point with band energies, 2 runs: 4 s (4 atoms, 196 k-points, bands at 1 k-point) and 2.3 min (24 atoms, 28 k-points, bands at 22 k-points, cell with vacuum) on 4 vCPUs.", "Our DFT code, HSE06 single point with band energies (4 atoms, 108 k-points, bands at 2 k-points): 35 s on 16 vCPUs (AMD EPYC).", "Our DFT code, r²SCAN+rVV10 single point with band energies (4 atoms, 108 k-points, bands at 1 k-point): 6 s on 4 vCPUs (AMD EPYC).", "Our DFT code, r²SCAN+rVV10 single point with band energies, 2 runs (bands at 18 k-points, cell with vacuum): 39 s (28 atoms, 21 k-points) and 89 s (40 atoms, 14 k-points) on 16 vCPUs (AMD EPYC).", "Our DFT code, r²SCAN+rVV10 single point, 3 runs: from 22 s (4 atoms, 238 k-points) to 46 s (20 atoms, 8 k-points, cell with vacuum) on 4 vCPUs (AMD EPYC), summing to 93 s.", "Our DFT code, r²SCAN+rVV10 single point, 4 runs (cell with vacuum): from 21 s (28 atoms, 21 k-points) to 37 s (40 atoms, 14 k-points) on 16 vCPUs (AMD EPYC), summing to 1.8 min.", "Our DFT code, HSE06 single point, 3 runs (cell with vacuum): from 8.3 min (16 atoms, 12 k-points) to 3.0 h (28 atoms, 8 k-points) on 16 vCPUs (AMD EPYC), summing to 3.4 h.", "Our DFT code, r²SCAN+rVV10 relaxation in a fixed cell, 3 runs (cell with vacuum, 5 steps): from 32 s (28 atoms, 15 k-points) to 59 s (40 atoms, 10 k-points) on 16 vCPUs (AMD EPYC), summing to 2.3 min.", "Together these used 58 vCPU-hours and 5 s of an H100.", "These runs were for 3 cuts of its faces together."]}}